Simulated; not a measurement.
{"formula": "Ca2BiO2(AsO4)", "space_group": "Cmc2_1", "property": "phonon spectrum", "method": {"name": "harmonic phonons by finite displacements in r²SCAN", "program": "The DFT code for the forces and phonopy 4.13 for the interpolation, with our own scripts for the force constants and sums", "known_error": "In our tests of r²SCAN on insulators without moments, the highest optical frequency at Γ, without any longitudinal shift, was typically 1.3% from the measured one (91 crystals) and the entropy at 298 K 1.2% (62), with nine in ten within about 6 and 4%, but one soft polar mode was 30% too low."}, "notes": ["The force constants are from frozen waves at 6 distinct wavevectors, on a superlattice that is at least 11 Å across.", "The LO–TO splitting is from Born charges and ε∞ found by perturbation theory with r²SCAN.", "The optical frequencies at Γ are without the shift of the longitudinal modes.", "The sums over the modes are given whether or not the crystal survives to each temperature, and leave out anharmonicity and thermal expansion.", "An instability between the calculated wavevectors could be missed, as could a weak one to a uniform strain.", "The Debye temperature is that of a Debye spectrum with the same mean frequency, and can lie far from the usual one, which rests on the sound waves.", "The dispersion's lines are in the reciprocal axes of the conventional cell, and run from Γ up to the wave that doubles the primitive cell. A point with * is interpolated, which is least sure for the lowest branches, and can make a real mode imaginary. At ζ = 0 the longitudinal modes have their shift for that direction.", "Wavevectors q are in the reciprocal axes of the conventional cell. After ≡ comes the shortest equivalent one.", "The vibrations are calculated without spin–orbit coupling, which can shift them with such heavy atoms.", "The remaining notes are on the crystal's structure and ground state.", "With spin–orbit coupling a gap in r²SCAN is usually too narrow, so it needn't be nearer the real one than the gap without."], "structure": {"cell": {"a": 8.872, "b": 11.927, "c": 5.553}, "sites": [["Ca", "8b", 0.1973, 0.1061, 0], ["Bi", "4a", 0, 0.4099, 0.0096], ["As", "4a", 0, 0.1821, 0.4561], ["O", "4a", 0, 0.0522, 0.3276], ["O", "4a", 0, 0.1823, 0.7599], ["O", "8b", 0.1523, 0.4977, 0.7498], ["O", "8b", 0.1566, 0.2447, 0.344]], "relaxed_in": "r²SCAN", "starting_structure": "a measured one from the Crystallography Open Database"}, "values": {"has_imaginary_modes": false, "highest_frequency_cm-1": 854, "optical_frequencies_at_gamma_cm-1": [70, 80, 91, 101, 119, 123, 124, 131, 138, 139, 146, 148, 152, 158, 176, 177, 181, 193, 214, 217, 220, 228, 233, 247, 265, 270, 272, 287, 295, 303, 306, 312, 335, 356, 364, 369, 369, 374, 376, 401, 417, 429, 435, 447, 477, 479, 495, 534, 568, 773, 797, 798, 808, 811, 813, 825, 827], "highest_longitudinal_frequency_at_gamma_cm-1": 854, "frequencies_at_zone_boundary_cm-1": {"q = (1, 0, 0) ≡ (0, 1, 0)": [37, 49, 50, 54, 75, 86, 88, 108, 113, 114, 117, 120, 147, 148, 156, 173, 173, 173, 175, 199, 206, 219, 221, 223, 226, 244, 259, 261, 261, 267, 297, 299, 311, 314, 318, 330, 354, 364, 366, 377, 379, 391, 400, 424, 425, 450, 458, 485, 489, 494, 548, 575, 788, 798, 801, 811, 812, 817, 827, 836], "q = (1/2, 1/2, 0)": [48, 51, 61, 65, 77, 84, 88, 108, 108, 117, 135, 140, 146, 146, 154, 154, 171, 176, 178, 181, 194, 217, 224, 229, 235, 236, 247, 250, 270, 277, 287, 299, 309, 309, 322, 332, 358, 367, 371, 376, 378, 393, 410, 415, 433, 448, 468, 477, 491, 498, 539, 573, 779, 799, 810, 810, 816, 818, 828, 833], "q = (1, 0, 1/2)": [50, 50, 70, 70, 84, 84, 101, 101, 120, 120, 124, 124, 146, 146, 156, 156, 162, 162, 197, 197, 198, 198, 218, 218, 251, 251, 261, 261, 270, 270, 318, 318, 335, 335, 360, 360, 363, 363, 380, 380, 394, 394, 416, 416, 433, 433, 465, 465, 497, 497, 533, 533, 785, 785, 811, 811, 815, 815, 839, 839], "q = (0, 0, 1/2)": [56, 56, 64, 64, 98, 98, 110, 110, 122, 122, 132, 132, 140, 140, 152, 152, 176, 176, 191, 191, 194, 194, 208, 208, 218, 218, 263, 263, 276, 276, 311, 311, 331, 331, 367, 367, 372, 372, 382, 382, 390, 390, 418, 418, 433, 433, 464, 464, 504, 504, 536, 536, 784, 784, 810, 810, 814, 814, 843, 843], "q = (1/2, 1/2, 1/2)": [58, 58, 66, 66, 95, 95, 104, 104, 126, 126, 127, 127, 139, 139, 154, 154, 171, 171, 189, 189, 203, 203, 211, 211, 237, 237, 262, 262, 270, 270, 312, 312, 335, 335, 366, 366, 372, 372, 380, 380, 392, 392, 414, 414, 433, 433, 468, 468, 498, 498, 531, 531, 785, 785, 806, 806, 815, 815, 844, 844]}, "dispersion_cm-1": {"(ζ, 0, 0)": {"ζ = 0": [0, 0, 0, 70, 80, 94, 101, 119, 123, 124, 131, 138, 139, 146, 149, 152, 162, 177, 181, 187, 193, 214, 217, 220, 233, 236, 247, 265, 272, 287, 287, 296, 303, 306, 312, 335, 356, 364, 369, 371, 374, 392, 417, 429, 435, 447, 471, 477, 495, 511, 534, 568, 773, 797, 808, 811, 813, 825, 827, 837], "ζ = 1/2*": [36, 46, 64, 69, 74, 86, 94, 107, 113, 113, 130, 139, 146, 148, 157, 158, 167, 168, 178, 193, 201, 206, 219, 232, 232, 238, 250, 251, 269, 274, 293, 303, 304, 309, 322, 331, 362, 367, 368, 370, 378, 393, 412, 414, 434, 448, 466, 479, 494, 498, 542, 571, 777, 800, 810, 810, 816, 820, 826, 835], "ζ = 1": [37, 49, 50, 54, 75, 86, 88, 108, 113, 114, 117, 120, 147, 148, 156, 173, 173, 173, 175, 199, 206, 219, 221, 223, 226, 244, 259, 261, 261, 267, 297, 299, 311, 314, 318, 330, 354, 364, 366, 377, 379, 391, 400, 424, 425, 450, 458, 485, 489, 494, 548, 575, 788, 798, 801, 811, 812, 817, 827, 836]}, "(0, ζ, 0)": {"ζ = 0": [0, 0, 0, 70, 80, 91, 105, 119, 124, 129, 131, 138, 139, 146, 149, 152, 158, 176, 181, 193, 209, 214, 217, 221, 228, 233, 248, 266, 270, 272, 287, 295, 306, 310, 312, 335, 356, 369, 369, 374, 376, 401, 405, 417, 435, 447, 462, 479, 491, 495, 534, 579, 797, 798, 802, 808, 813, 822, 825, 828], "ζ = 1/2*": [20, 34, 53, 62, 72, 79, 100, 115, 117, 119, 123, 124, 143, 148, 152, 161, 163, 179, 190, 201, 202, 206, 215, 228, 232, 244, 248, 261, 266, 271, 293, 297, 308, 312, 313, 334, 355, 367, 368, 376, 378, 397, 400, 422, 430, 448, 460, 482, 490, 494, 541, 577, 793, 798, 801, 809, 813, 820, 826, 832], "ζ = 1": [37, 49, 50, 54, 75, 86, 88, 108, 113, 114, 117, 120, 147, 148, 156, 173, 173, 173, 175, 199, 206, 219, 221, 223, 226, 244, 259, 261, 261, 267, 297, 299, 311, 314, 318, 330, 354, 364, 366, 377, 379, 391, 400, 424, 425, 450, 458, 485, 489, 494, 548, 575, 788, 798, 801, 811, 812, 817, 827, 836]}, "(0, 0, ζ)": {"ζ = 0": [0, 0, 0, 70, 87, 91, 101, 119, 123, 124, 131, 138, 139, 146, 149, 156, 158, 176, 177, 181, 197, 217, 217, 220, 228, 233, 247, 265, 270, 286, 292, 295, 303, 312, 312, 356, 364, 369, 369, 374, 376, 401, 409, 429, 435, 447, 477, 479, 495, 507, 534, 568, 773, 798, 798, 811, 813, 825, 827, 854], "ζ = 1/4*": [38, 38, 66, 68, 87, 99, 103, 114, 122, 126, 132, 133, 134, 142, 144, 159, 161, 178, 188, 189, 195, 200, 209, 218, 224, 232, 252, 267, 275, 278, 307, 309, 318, 319, 325, 363, 365, 365, 373, 381, 384, 402, 415, 417, 433, 443, 473, 482, 485, 512, 527, 558, 776, 793, 801, 813, 813, 820, 832, 852], "ζ = 1/2": [56, 56, 64, 64, 98, 98, 110, 110, 122, 122, 132, 132, 140, 140, 152, 152, 176, 176, 191, 191, 194, 194, 208, 208, 218, 218, 263, 263, 276, 276, 311, 311, 331, 331, 367, 367, 372, 372, 382, 382, 390, 390, 418, 418, 433, 433, 464, 464, 504, 504, 536, 536, 784, 784, 810, 810, 814, 814, 843, 843]}}, "density_of_states": {"bin_width_cm-1": 50, "percent_of_modes": [2, 9, 13, 11, 9, 7, 8, 11, 7, 6, 3, 1, 0, 0, 0, 3, 10, 0]}, "mean_frequency_cm-1": 337, "mean_frequency_by_element_cm-1": {"Ca": 213, "Bi": 115, "As": 324, "O": 418}, "debye_temperature_of_the_mean_frequency_K": 646, "widest_gap_cm-1": 194, "branch_groups": [{"branches": 46, "range_cm-1": [0, 450], "kinetic_energy_percent": {"O": 51, "Ca": 26, "Bi": 13, "As": 10}}, {"branches": 4, "range_cm-1": [457, 513], "kinetic_energy_percent": {"O": 92}}, {"branches": 2, "range_cm-1": [525, 579], "kinetic_energy_percent": {"O": 95}}, {"branches": 8, "range_cm-1": [773, 854], "kinetic_energy_percent": {"O": 85, "As": 15}}], "zero_point_energy_meV_per_atom": 62.7, "vibrational_free_energy_meV_per_atom": {"50 K": 62, "100 K": 60, "200 K": 49, "298 K": 30, "600 K": -66, "1000 K": -248}, "vibrational_entropy_J_per_K_mol_atoms": {"50 K": 2.0, "100 K": 6.4, "200 K": 15.2, "298 K": 22.3, "600 K": 37.4, "1000 K": 49.6}, "isochoric_heat_capacity_J_per_K_mol_atoms": {"50 K": 3.9, "100 K": 9.2, "200 K": 16.1, "298 K": 19.5, "600 K": 23.2, "1000 K": 24.3}, "isochoric_specific_heat_at_298_K_J_per_g_K": 0.425, "mean_on_site_force_constant_N_per_m": {"Ca": 125, "Bi": 249, "As": 789, "O": 212}, "rms_displacement_along_one_axis_at_298_K_Å": {"Ca": 0.096, "Bi": 0.083, "As": 0.081, "O": 0.105}, "rms_displacement_along_one_axis_at_0_K_Å": {"Ca": 0.05, "Bi": 0.031, "As": 0.037, "O": 0.061}, "rms_displacement_by_axis_at_298_K_Å": {"Ca": {"a": 0.092, "b": 0.109, "c": 0.087}, "Bi": {"a": 0.094, "b": 0.079, "c": 0.075}, "As": {"a": 0.089, "b": 0.082, "c": 0.072}, "O": {"a": 0.108, "b": 0.112, "c": 0.096}}}, "ground_state": {"method": "r²SCAN", "program": "dft", "energy_above_hull_meV_per_atom": 0, "magnetic_order": "none"}, "notes_on_the_results": {"notes": ["The zone's boundary is listed only where a wave doubles the cell. The softest mode there has 45% of its kinetic energy on Ca, 26% on O and 25% on As. O moves furthest.", "The remaining notes are on the crystal's structure and ground state.", "Without spin–orbit coupling, a wide gap in r²SCAN of an oxide of Bi is typically within about 10% of the measured edge of absorption."]}, "run_times": {"this_property": ["r²SCAN single point, 35 runs (20 atoms, 48 k-points): 23 to 40 s each on 4 vCPUs (AMD EPYC), summing to 18 min.", "r²SCAN single point, 111 runs (40 atoms, 24 k-points): 16 to 48 s each on 16 vCPUs (AMD EPYC), summing to 45 min.", "r²SCAN DFPT permittivity and Born charges with their ground state (20 atoms, 36 k-points, further k-points of its own for the field's response): 17 s on 16 vCPUs (AMD EPYC).", "phonopy, phonon spectrum and thermal properties from given force constants (20 atoms): 4 s on 4 vCPUs (AMD EPYC).", "phonopy, phonon density of states from given force constants (20 atoms): 3 s on 4 vCPUs (AMD EPYC).", "phonopy, phonon dispersion from given force constants (20 atoms): 2 s on 4 vCPUs (AMD EPYC).", "Together these used 13 vCPU-hours."]}}